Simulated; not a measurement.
{"formula": "Cs2InSb", "space_group": "Amm2", "property": "relaxed structure and formation energy", "method": {"name": "r²SCAN+rVV10", "program": "dft"}, "notes": ["A learned potential took the relaxation's first steps, and DFT finished it. No distortion of lower symmetry was looked for, except any that an order of spins or orbitals brings, so the crystal may be unstable against one.", "The values with spin–orbit coupling rest on a further run, with no atom moved. All the others leave it out.", "The hull is built from a list of measured and predicted phases of these elements, in the same method. Most of those were relaxed by a learned potential and then loosely by DFT, which in a few left the potential's cell as it was.", "A label such as Cs1 counts that element's sites, in the structure's order.", "The formation energy is relative to bcc Cs, fcc In and rhombohedral Sb.", "Our list of phases has no other structure of this formula, so none was compared."], "caution": "Some of these results are doubtful; see the notes after them.", "structure": {"cell": {"a": 4.6, "b": 5.828, "c": 14.31}, "sites": [["Cs", "2a", 0, 0, 0], ["Cs", "2b", 0.5, 0, 0.3003], ["In", "2a", 0, 0, 0.7075], ["Sb", "2b", 0.5, 0, 0.5843]], "relaxed_in": "r²SCAN+rVV10", "before_relaxation": {"source": "a calculated one from the Alexandria database", "space_group": "Amm2", "cell": {"a": 4.699, "b": 5.934, "c": 14.522}, "sites": [["Cs", "2a", 0, 0, 0], ["Cs", "2b", 0.5, 0, 0.2976], ["In", "2a", 0, 0, 0.7052], ["Sb", "2b", 0.5, 0, 0.5822]]}}, "values": {"formation_energy_eV_per_atom": -0.476, "energy_above_hull_meV_per_atom": 86, "cohesive_energy_eV_per_atom": 2.23, "band_gap_eV": 0.36, "gap_is_direct": true, "least_direct_gap_eV": 0.36, "density_g_per_cm3": 4.35, "volume_Å3_per_atom": 47.95, "magnetic_order": "none", "formation_energy_with_spin_orbit_eV_per_atom": -0.481, "band_gap_with_spin_orbit_eV": 0.27, "least_direct_gap_with_spin_orbit_eV": 0.27, "dimensions_of_bonding": 3, "is_polar": true, "nearest_neighbours_Å": {"In–Sb": 2.9, "Cs–Sb": 3.9, "Cs–In": 3.94}, "neighbours": {"Cs1": "4 Sb at 3.90 Å, 3 In (2 at 4.16 and 1 at 4.19 Å) and 6 Cs (2 at 4.60 and 4 at 4.69 Å)", "Cs2": "4 In at 3.94 Å, 3 Sb (1 at 4.06 and 2 at 4.25 Å) and 6 Cs (2 at 4.60 and 4 at 4.69 Å)", "In": "2 Sb at 2.90 Å (105° apart) and 7 Cs (4 at 3.94, 2 at 4.16 and 1 at 4.19 Å)", "Sb": "2 In at 2.90 Å (105° apart) and 7 Cs (4 at 3.90, 1 at 4.06 and 2 at 4.25 Å)"}, "lowest_mixture_of_other_formulas": [{"formula": "Cs6InSb3", "space_group": "P2_1/m", "share_of_atoms": 0.682, "formation_energy_eV_per_atom": -0.642, "structure_is_by_analogy": true}, {"formula": "CsIn3", "space_group": "I-4m2", "share_of_atoms": 0.182, "formation_energy_eV_per_atom": -0.278, "structure_is_from": "the Materials Project"}, {"formula": "CsInSb", "space_group": "C2/m", "share_of_atoms": 0.136, "formation_energy_eV_per_atom": -0.545, "structure_is_by_analogy": true}], "energy_above_that_mixture_meV_per_atom": 86}, "notes_on_the_results": {"notes": ["With a gap as narrow as this crystal's, r²SCAN+rVV10 can put the wrong valley lowest, as it does in Ge.", "No moments survive from a start with parallel spins.", "The band gap is direct, at a point near k = (0, 0.54, 0). Here k is in the reciprocal axes of the conventional cell.", "Spin–orbit coupling changes the gap by at most a third, and on average narrows the direct gaps by under a third of the least one, so the bands are taken not to be inverted by it.", "In r²SCAN+rVV10, a gap as narrow as this crystal's is often half the real one, or less."], "on_the_method": {"known_error": "On compounds with a large volume per atom in our tests, it missed measured formation enthalpies by 0.06 eV per atom and volumes by 1.7% on average. Its competing phases and elements may have used any of our builds. Put on one zero, their energies agreed within 0.13 meV per atom in nine of ten, but about one magnetic run in fifty ended in another state."}}, "run_times": {"relaxation_and_ground_state": ["The learned potential PET-MAD, first guess at the structure, which DFT may not use (4 atoms): 9 s on 4 vCPUs (AMD EPYC).", "r²SCAN+rVV10 single point, 2 runs (4 atoms): 4 s (80 k-points) and 20 s (48 k-points, spin-polarised) on 4 vCPUs.", "r²SCAN+rVV10 relaxation, 2 runs (4 atoms): 12 s (200 k-points, 2 steps) and 13 s (120 k-points, 7 steps) on 4 vCPUs.", "r²SCAN+rVV10 single point with band energies, 3 runs (4 atoms, 144 k-points): from 14 s (bands at 24 k-points) to 30 s (bands at 128 k-points) on 4 vCPUs (Intel Xeon), summing to 59 s.", "r²SCAN+rVV10+SOC single point with band energies (4 atoms, 80 k-points, bands at 11 k-points): 8 s on 4 vCPUs (AMD EPYC).", "r²SCAN+rVV10+SOC single point with band energies (4 atoms, 80 k-points, with a search for the band edges over many further k-points): 4 s on 16 vCPUs (AMD EPYC).", "Together these used 9.4 vCPU-minutes."]}}